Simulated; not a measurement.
{"formula": "Ti6Si2B", "space_group": "P-62m", "property": "electric field gradients and quadrupole couplings", "method": {"name": "r²SCAN", "program": "dft", "known_error": "In our tests on 74 crystals, 83 quadrupole couplings of various elements lay typically 10% from the measured ones, and within 25% four times in five, though small ones can be far off."}, "notes": ["The gradients are for atoms at rest. Vzz is the tensor's principal value of largest size. A coupling is the size of eQVzz/h, for the isotope's tabulated quadrupole moment Q (Stone, IAEA, INDC(NDS)-0833, 2021). A site's number counts its element's sites in the structure's order."], "caution": "Some of these results are doubtful; see the notes after them.", "values": {"sites": {"Ti1": {"Vzz_1e21_V_per_m2": -2.38, "asymmetry": 0.6, "isotope": "49Ti", "quadrupole_coupling_size_MHz": 14.2, "highest_NQR_line_MHz": 2.93}, "Ti2": {"Vzz_1e21_V_per_m2": 1.7, "asymmetry": 0.82, "isotope": "49Ti", "quadrupole_coupling_size_MHz": 10.2, "highest_NQR_line_MHz": 2.02}, "Si": {"Vzz_1e21_V_per_m2": 3.29, "asymmetry": 0.0}, "B": {"Vzz_1e21_V_per_m2": -0.72, "asymmetry": 0.0, "Vzz_axis": "along c", "isotope": "11B", "quadrupole_coupling_size_MHz": 0.703, "highest_NQR_line_MHz": 0.351}}}, "structure": {"cell": {"a": 6.771, "c": 3.305}, "sites": [["Ti", "3f", 0.2386, 0, 0], ["Ti", "3g", 0.5998, 0, 0.5], ["Si", "2c", "1/3", "2/3", 0], ["B", "1b", 0, 0, 0.5]], "relaxed_in": "r²SCAN", "starting_structure": "a measured one from the Crystallography Open Database"}, "ground_state": {"method": "r²SCAN", "program": "dft", "energy_above_hull_meV_per_atom": 0, "magnetic_order": "none"}, "notes_on_the_results": {"notes": ["By Löwdin's projections, B's p orbital along the axis of Vzz holds 1.00 electrons, and the two across it 0.99 each on average. These counts move charge from anions to cations, so they compare only between sites with like neighbours, and to about 0.03 electron. So small an imbalance says little about the gradient.", "At Ti1, Ti2 and Si, a coarser mesh of k-points may change the gradient by up to a quarter, or by 0.04 × 10²¹ V/m² where it is small.", "Where the asymmetry is near 1, Vzz's sign and axis say little."]}, "run_times": {"this_property": ["r²SCAN single point with electric field gradients (9 atoms, 3,600 k-points): 13 s on 16 vCPUs (AMD EPYC).", "r²SCAN single point with electric field gradients (9 atoms, 1,900 k-points): 21 s on 4 vCPUs (AMD EPYC).", "r²SCAN single point (9 atoms, 960 k-points): 17 s on 4 vCPUs (AMD EPYC).", "Together these used 6.0 vCPU-minutes."]}}